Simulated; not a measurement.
{"formula": "NaBi(SO4)2", "space_group": "P2_1/m", "property": "spin–orbit splittings at the band edges", "method": {"name": "r²SCAN with spin–orbit coupling", "program": "dft", "known_error": "In our tests on 11 semiconductors with no atom heavier than tellurium, r²SCAN's split-off energies were typically 5% under the measured ones (in Carrier and Wei, arXiv:cond-mat/0403409), while its gaps are usually too narrow, and its spin splittings have had only one test against measurement (Sakano et al., arXiv:1205.3005)."}, "notes": ["The bands, and so the gap, were made self-consistent with spin–orbit coupling, with no atom moved.", "The crystal has an inversion, which with time reversal keeps every level twofold, so no band's spins are split.", "Coordinates of k are in the reciprocal axes of the conventional cell.", "The remaining notes are on the crystal's structure and ground state.", "With spin–orbit coupling a gap in r²SCAN is usually too narrow, so it needn't be nearer the real one than the gap without."], "values": {"r²SCAN_gap_without_the_coupling_eV": 4.94, "r²SCAN_gap_with_the_coupling_eV": 3.88, "valence_top_at": "near k = (0.5, 0.42, 0)", "conduction_bottom_at": "near k = (0.5, 0.42, 0)", "valence_spin_splitting_meV": 0, "valence_spin_splitting_coefficient_α_eV_Å": 0, "conduction_spin_splitting_meV": 0, "conduction_spin_splitting_coefficient_α_eV_Å": 0}, "structure": {"cell": {"a": 4.736, "b": 7.09, "c": 9.497, "beta": 96.14}, "sites": [["Na", "2e", 0.1517, 0.25, 0.3313], ["Bi", "2e", 0.1417, 0.25, 0.8169], ["S", "2e", 0.6502, 0.25, 0.0798], ["S", "2e", 0.664, 0.25, 0.5814], ["O", "2e", 0.3426, 0.25, 0.0885], ["O", "2e", 0.3575, 0.25, 0.6056], ["O", "2e", 0.6833, 0.25, 0.4304], ["O", "2e", 0.6897, 0.25, 0.9244], ["O", "4f", 0.1901, 0.5839, 0.345], ["O", "4f", 0.2101, 0.5828, 0.8518]], "relaxed_in": "r²SCAN", "starting_structure": "a guess, made by putting other elements into another crystal's structure, and relaxing or resizing it with learned potentials"}, "ground_state": {"method": "r²SCAN", "program": "dft", "energy_above_hull_meV_per_atom": 0, "magnetic_order": "none"}, "notes_on_the_results": {"notes": ["Without the coupling, neither edge is a threefold level that lies clear of the other bands, so no split-off energy is given.", "The remaining notes are on the crystal's structure and ground state.", "Without spin–orbit coupling, a wide gap in r²SCAN of an oxide of Bi is typically within about 10% of the measured edge of absorption."]}, "run_times": {"this_property": ["r²SCAN+SOC single point with band energies (24 atoms, 30 k-points, with a search for the band edges over many further k-points): 13 s on 16 vCPUs (AMD EPYC)."]}}